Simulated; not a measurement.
{"formula": "CsHgF4", "space_group": "C2/c", "property": "magnetic ground state among collinear orders", "method": {"name": "r²SCAN", "program": "dft", "known_error": "On insulators without a U in our tests, it told rightly whether a magnet has a net moment or is an antiferromagnet in 124 of 135, missed measured ordered moments by 0.4 μB on average, and gave an order to 9 of 22 that really have none. Its competing phases and elements may have used any of our builds. Put on one zero, their energies agreed within 0.13 meV per atom in nine of ten, but about one magnetic run in fifty ended in another state."}, "notes": ["The moments are spins alone, and a site's is that within a sphere whose radius is about 0.4 of its atom's shortest bond.", "A label such as F1 counts that element's sites, in the structure's order.", "The values with spin–orbit coupling rest on a further run, with no atom moved and the spins started along c. All the others leave it out."], "caution": "Some of these results are doubtful; see the notes after them.", "values": {"magnetic_order": "antiferromagnetic", "kind_of_order_is_decided_in_this_method": true, "net_moment_μB_per_formula_unit": 0.0, "site_moments_μB": {"Hg": [0.33, -0.33], "F1": [0.16, -0.16], "F2": [0.17, -0.17]}, "with_spin_orbit": {"sizes_of_spin_moments_μB": {"Hg": 0.33, "F": 0.16}}, "without_it_on_the_same_k_points": {"sizes_of_spin_moments_μB": {"Hg": 0.33, "F": 0.17}}, "list_of_orders": [{"order": "the ground state's order (spins opposed in none of the Hg–Hg pairs at 4.33 Å, none at 5.58 Å and all at 6.57 Å)", "energy_meV_per_magnetic_atom": -2.6}, {"order": "parallel spins", "energy_meV_per_magnetic_atom": 0}, {"order": "spins opposed in half of the Hg–Hg pairs at 4.33 Å, all at 5.58 Å and all at 6.57 Å", "energy_meV_per_magnetic_atom": 1.5}, {"order": "spins opposed in half of the Hg–Hg pairs at 4.33 Å, all at 5.58 Å and half at 6.57 Å", "energy_meV_per_magnetic_atom": 2.8}, {"order": "spins opposed in all of the Hg–Hg pairs at 4.33 Å, none at 5.58 Å and all at 6.57 Å", "energy_meV_per_magnetic_atom": 8.8}]}, "structure": {"cell": {"a": 13.497, "b": 5.577, "c": 6.632, "beta": 107.37}, "sites": [["Cs", "4e", 0, 0.1951, 0.25], ["Hg", "4c", 0.25, 0.25, 0], ["F", "8f", 0.0967, 0.339, 0.9072], ["F", "8f", 0.2041, 0.0436, 0.6447]], "relaxed_in": "r²SCAN", "starting_structure": "a calculated one from the Alexandria database"}, "ground_state": {"method": "r²SCAN", "program": "dft", "energy_above_hull_meV_per_atom": 0}, "notes_on_the_results": {"notes": ["By their coarse meshes of k-points, the list's energies can be several meV off.", "Spins are parallel out to 5.58 Å, and opposed in all of the Hg–Hg pairs at 6.57 Å and in none at 6.63 Å. The spins form alternating (100) layers, 6.4 Å apart.", "This is the lowest state found from 11 collinear starts. The list's distances and energies, per Hg, are from rougher runs with fewer k-points, on the structure relaxed from parallel spins. With the full k-points, and relaxed only where that promised a gain, this state lies 2.6 meV per Hg below parallel spins. Relaxing this order promised next to no gain, so its structure is the one to which the parallel start relaxed. The list leaves out further states, from +2.8 up.", "At its size, the gap in r²SCAN is typically 20 to 40% too narrow, by our tests, and can be under half the real one."]}}